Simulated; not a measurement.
{"formula": "Rh2PdCu9", "space_group": "P4/mmm", "property": "orbital make-up of the electronic states", "method": {"name": "r²SCAN, with Löwdin's projections of the states", "program": "our DFT code", "known_error": "In our tests on 61 crystals, our DFT code and VASP agreed within 0.05 eV on a centre and 1 point on a share nine times in ten, but another choice of orbitals often changes a share by 10 to 60% of itself, and typically moves a centre by 0.1 eV, or by 0.3 for an early metal's d and 0.7 for a metal's p."}, "notes": ["Our DFT code projects the states on free atoms' orbitals, made orthogonal by Löwdin's method, and our own script averages over energy, so counts and shares are approximate.", "A shell's centre is the mean energy of the middle 80% of its filled states, over all its element's atoms, and its marks are the means around their 10% and 90% points. Its count includes its share of the bonds, so a formally empty shell has one too.", "Energies are from the Fermi level, and states are counted down to −12 eV. A shell may have gaps between its marks, so its centre is a mean and needn't be a level. Weight in a distant band can pull a mark far out, and the centre too.", "Densities of states are of both spins, and are converged to about 5%, except beside narrow peaks and in dips. Those at the Fermi level are averaged over about 0.1 eV, so beside a steep edge they take in its tail.", "The rest of the states lies in shells that aren't named, such as most elements' outer s, or in no orbital, as between the atoms. Most metals' empty p shells aren't projected on, so their neighbours' counts and shares take in part of that weight."], "values": {"filled_shells": {"Rh 4d": {"electrons_per_atom": 8.6, "centre_eV": -2.16, "lower_mark_eV": -4.7, "upper_mark_eV": -0.4}, "Pd 4d": {"electrons_per_atom": 9.5, "centre_eV": -3.0, "lower_mark_eV": -5.0, "upper_mark_eV": -1.1}, "Cu 3d": {"electrons_per_atom": 9.8, "centre_eV": -2.59, "lower_mark_eV": -4.2, "upper_mark_eV": -1.1}}, "states_at_the_fermi_level_per_eV_per_atom": 0.73, "mean_states_per_eV_per_atom_in_ranges_from_the_fermi_level": {"−1.5 to 0 eV": 1.54, "−0.3 to 0 eV": 0.69, "0 to 0.3 eV": 0.57, "0 to 1.5 eV": 0.28}, "shares_at_the_fermi_level_percent": {"Rh 4d": 38, "Cu 3d": 34, "Pd 4d": 3, "the rest": 25}, "states_at_the_fermi_level_per_eV_per_atom_of_its_element": {"Rh 4d": 1.67, "Pd 4d": 0.29, "Cu 3d": 0.32}}, "structure": {"cell": {"a": 3.653, "c": 10.988}, "sites": [["Rh", "2g", 0, 0, 0.3347], ["Pd", "1a", 0, 0, 0], ["Cu", "1c", 0.5, 0.5, 0], ["Cu", "2e", 0, 0.5, 0.5], ["Cu", "2h", 0.5, 0.5, 0.3334], ["Cu", "4i", 0, 0.5, 0.1684]], "relaxed_in": "r²SCAN", "starting_structure": "a calculated one from the Alexandria database"}, "ground_state": {"method": "r²SCAN", "program": "our DFT code", "energy_above_hull_meV_per_atom": 32, "magnetic_order": "none"}, "notes_on_the_results": {"notes": ["Within 1.5 eV of the Fermi level the density of states, per eV and atom and averaged over about 0.1 eV, is highest (2.37) at −1.30 eV. Within 1.5 eV of the Fermi level it is lowest (0.17) at +1.30 eV."]}, "run_times": {"this_property": ["Our DFT code, r²SCAN single point with density of states (12 atoms, 400 k-points, 1,944-point k-mesh for the density of states): 58 s on 16 vCPUs (Intel Xeon)."]}}